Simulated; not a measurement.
{"formula": "CdSbO2F", "space_group": "P2_1/m", "property": "refractive index and optical absorption", "method": {"name": "r²SCAN+rVV10 by independent particles, moved to HSE06's gap, without excitons, local fields, phonons or spin–orbit coupling", "program": "dft", "known_error": "In our tests on 54 crystals with direct gaps over 1.2 eV, it missed the refractive index measured below the gap by 3% on average, while Abbe numbers were about a quarter too high, and absorption near the edge was often only half the measured."}, "notes": ["If p, d or f levels of Sb form a band edge, spin–orbit coupling mixes them, which can shrink the spread between polarisations.", "The onsets share the error of HSE06's gap. In our tests on 31 oxides and halides of Zn, Cd, Ga, In, Ge, Sn or Sb, HSE06's gap was nearly always narrower than the measured one, by 0.55 eV on average.", "The remaining notes are on the crystal's structure and ground state.", "The gap in r²SCAN+rVV10 is typically 20 to 30% too narrow, by our tests."], "values": {"refractive_index_at_long_wavelengths": 1.99, "electronic_permittivity": 3.97, "refractive_index_at_589_nm": 2.06, "refractive_index_at_589_nm_by_polarisation": {"at 10° from a": 1.99, "nearly perpendicular to the ab plane": 2.07, "along b": 2.11}, "birefringence_at_long_wavelengths": 0.102, "birefringence_at_589_nm": 0.112, "abbe_number": 20, "onset_of_direct_absorption_at_1_per_μm_eV": 3.33, "onset_above_band_gap_eV": 0.08, "onset_of_direct_absorption_at_10_per_μm_eV": 4.82, "direct_absorption_at_589_nm_per_μm": 0, "efficiency_of_an_ideal_solar_cell_0.5_μm_thick_by_direct_absorption_percent": 2.0}, "structure": {"cell": {"a": 5.238, "b": 3.945, "c": 7.407, "beta": 96}, "sites": [["Cd", "2e", 0.2077, 0.25, 0.4179], ["Sb", "2e", 0.1992, 0.25, 0.8881], ["O", "2e", 0.9512, 0.25, 0.0878], ["O", "2e", 0.9723, 0.25, 0.6606], ["F", "2e", 0.6032, 0.25, 0.3662]], "relaxed_in": "r²SCAN+rVV10", "starting_structure": "a calculated one from the Alexandria database"}, "ground_state": {"method": "r²SCAN+rVV10", "program": "dft", "energy_above_hull_meV_per_atom": 11, "magnetic_order": "none"}, "notes_on_the_results": {"notes": ["Every transition is moved up by 0.71 eV, which makes the least direct gap 3.33 eV, as in HSE06. The band gap in HSE06 is 3.25 eV, and without phonons nothing is absorbed between the two.", "The transition across r²SCAN+rVV10's least direct gap, at Γ, is allowed: its Kane energy 2|p|²/m is 1.67 eV, as a mean over polarisations.", "Some polarisation reaches 1 per μm at 3.33 eV, and at 3.61 eV all of them do, a spread of 0.29 eV. The first polarisation lies at 31° from c and the last along b, 90° apart.", "Up to 10 eV, the mean ε₂, smoothed by 0.1 eV, has peaks of 0.74 at 3.9 eV and 5.3 at 6.1 eV."]}, "run_times": {"this_property": ["HSE06 single point with band energies (10 atoms, 72 k-points, bands at 2 k-points): 15 s on 16 vCPUs (Intel Xeon Platinum 8488C).", "r²SCAN+rVV10 single point with independent-particle optics (10 atoms, 120 k-points, 60-point k-mesh for the optics, 87 bands, k·p interpolation between the k-points): 32 s on 4 vCPUs (AMD EPYC).", "r²SCAN+rVV10 single point with independent-particle optics (10 atoms, 120 k-points, 1 k-point for the optics, 17 empty bands): 18 s on 4 vCPUs (AMD EPYC).", "Together these used 7.3 vCPU-minutes."]}}